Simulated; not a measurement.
{"formula": "ZnS", "space_group": "P6_3mc", "property": "band gap under pressure", "method": {"name": "r²SCAN, from cells of slightly less and more volume with the shape and atoms relaxed, at 0 K", "program": "dft", "known_error": "In our tests of r²SCAN on nine mostly stiff crystals without moments, the gap's dE/d ln V was on average 1.0 eV from the measured one and its dE/dP 7 meV per GPa, though a soft crystal's error per GPa can be many times that."}, "notes": ["The remaining notes are on the crystal's structure and ground state.", "The gap in r²SCAN is typically 20 to 30% too narrow, by our tests."], "structure": {"cell": {"a": 3.81, "c": 43.577}, "sites": [["Zn", "2a", 0, 0, 0], ["Zn", "2a", 0, 0, 0.2142], ["Zn", "2b", "1/3", "2/3", 0.0714], ["Zn", "2b", "1/3", "2/3", 0.2856], ["Zn", "2b", "1/3", "2/3", 0.4286], ["Zn", "2b", "1/3", "2/3", 0.6428], ["Zn", "2b", "1/3", "2/3", 0.8571], ["S", "2a", 0, 0, 0.0535], ["S", "2a", 0, 0, 0.2677], ["S", "2b", "1/3", "2/3", 0.1249], ["S", "2b", "1/3", "2/3", 0.3391], ["S", "2b", "1/3", "2/3", 0.4821], ["S", "2b", "1/3", "2/3", 0.6963], ["S", "2b", "1/3", "2/3", 0.9107]], "relaxed_in": "r²SCAN", "starting_structure": "a calculated one from the Materials Project"}, "values": {"gap_slope_with_pressure_meV_per_GPa": 58.5, "gap_slope_with_log_volume_eV": -4.6, "least_direct_gap_slope_with_log_volume_eV": -4.6, "hydrostatic_bulk_modulus_GPa": 78.6}, "measured": ["Measured on ZnS (β, F-43m): bulk modulus 76.6 GPa.", "Measured on ZnS (cubic, F-43m): bulk modulus 76.5 GPa (single crystal, 293 K, from single-crystal elastic constants).", "Measured on ZnS (sphalerite, F-43m): bulk modulus 76.9 GPa.", "Measured on ZnS (phase not stated): pressure slope of the gap 64 meV/GPa.", "Measured on ZnS (phase not stated): pressure slope of the gap 57 meV/GPa.", "Measured on ZnS (phase not stated): pressure slope of the gap 57 meV/GPa (direct gap)."], "ground_state": {"method": "r²SCAN", "program": "dft", "energy_above_hull_meV_per_atom": 0, "band_gap_eV": 2.71, "magnetic_order": "none"}, "notes_on_the_results": {"notes": ["With 2% less and more volume (steps of 0.02 in ln V), and the shape and atoms relaxed, the pressure changes by +1.64 and −1.50 GPa, which is a bulk modulus of 78.6 GPa. Each 1% of volume changes a by 0.34% and c by 0.32%.", "The r²SCAN gap changes by +92 meV when squeezed and by −91 meV when stretched, so dE/d ln V is −4.60 eV and dE/dP is 58.5 meV per GPa.", "The gap stays direct, so the least direct gap has nearly the same slope."]}, "run_times": {"this_property": ["r²SCAN relaxation in a fixed cell, 5 runs (28 atoms, 100 k-points): from 18 s (1 step) to 36 s (4 steps) on 16 vCPUs (AMD EPYC), summing to 2.0 min.", "r²SCAN single point with band energies, 3 runs (28 atoms, 36 k-points, bands at 19 k-points): 15 to 18 s each on 16 vCPUs (AMD EPYC), summing to 49 s.", "Together these used 46 vCPU-minutes."]}}